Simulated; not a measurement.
{"formula": "C9H14N2O2S2", "space_group": "P-1", "property": "band gap under pressure", "method": {"name": "r²SCAN+rVV10, from cells of slightly less and more volume with the shape and atoms relaxed, at 0 K", "program": "dft", "known_error": "In our tests of r²SCAN on nine mostly stiff crystals without moments, the gap's dE/d ln V was on average 1.0 eV from the measured one and its dE/dP 7 meV per GPa, though a soft crystal's error per GPa can be many times that."}, "notes": ["Its molecules, chains or layers are only weakly bound to one another, so the modulus, and any slope per GPa, is rough.", "The remaining notes are on the crystal's structure and ground state.", "In a crystal of molecules, the gap in r²SCAN+rVV10 was typically 35 to 45% narrower than by G₀W₀ in our tests."], "caution": "Some of these results are doubtful; see the notes after them.", "values": {"gap_slope_with_pressure_meV_per_GPa": -38.5, "gap_slope_with_log_volume_eV": 0.44, "least_direct_gap_slope_with_log_volume_eV": 0.5, "hydrostatic_bulk_modulus_GPa": 11.3}, "structure": {"cell": {"a": 6.455, "b": 7.035, "c": 12.569, "alpha": 101.91, "beta": 92.58, "gamma": 92.24}, "sites": [["C", "2i", 0.026, 0.4786, 0.2], ["C", "2i", 0.2828, 0.814, 0.649], ["C", "2i", 0.289, 0.9766, 0.7498], ["C", "2i", 0.2982, 0.2915, 0.2416], ["C", "2i", 0.3612, 0.1181, 0.2913], ["C", "2i", 0.377, 0.7138, 0.4263], ["C", "2i", 0.4123, 0.8802, 0.1238], ["C", "2i", 0.4346, 0.243, 0.9404], ["C", "2i", 0.4478, 0.2338, 0.4889], ["H", "2i", 0.0619, 0.4456, 0.1145], ["H", "2i", 0.0981, 0.6193, 0.2397], ["H", "2i", 0.141, 0.5236, 0.7917], ["H", "2i", 0.1722, 0.8393, 0.5864], ["H", "2i", 0.2001, 0.9373, 0.8145], ["H", "2i", 0.2307, 0.1098, 0.73], ["H", "2i", 0.2453, 0.6718, 0.667], ["H", "2i", 0.2236, 0.0405, 0.3115], ["H", "2i", 0.2743, 0.8353, 0.4307], ["H", "2i", 0.2816, 0.5901, 0.4406], ["H", "2i", 0.3124, 0.1516, 0.9653], ["H", "2i", 0.3601, 0.3348, 0.891], ["H", "2i", 0.4385, 0.6774, 0.3461], ["H", "2i", 0.4887, 0.6669, 0.9871], ["O", "2i", 0.0999, 0.3281, 0.2529], ["O", "2i", 0.4221, 0.3835, 0.2004], ["N", "2i", 0.496, 0.8177, 0.6138], ["N", "2i", 0.4892, -0.006, 0.2169], ["S", "2i", 0.163, 0.8799, 0.0824], ["S", "2i", 0.2002, 0.24, 0.5225]], "relaxed_in": "r²SCAN+rVV10", "starting_structure": "a measured one from the Crystallography Open Database"}, "ground_state": {"method": "r²SCAN+rVV10", "program": "dft", "energy_above_hull_meV_per_atom": 191, "band_gap_eV": 2.69, "magnetic_order": "none"}, "notes_on_the_results": {"notes": ["With 2% less and more volume (steps of 0.02 in ln V), and the shape and atoms relaxed, the pressure changes by +0.24 and −0.21 GPa, which is a bulk modulus of 11.3 GPa. Each 1% of volume changes a by 0.31%, b by 0.43% and c by 0.28%, and the angles too.", "The r²SCAN+rVV10 gap changes by −7 meV when squeezed and by +10 meV when stretched, so dE/d ln V is 0.44 eV and dE/dP is −38.5 meV per GPa.", "The least direct gap changes by −9 meV when squeezed and by +11 meV when stretched, so its dE/d ln V is 0.50 eV and its dE/dP is −44.6 meV per GPa.", "A slope of under 1 eV in the volume is within the method's error, so even its sign is unsure."]}, "run_times": {"this_property": ["r²SCAN+rVV10 relaxation in a fixed cell, 11 runs (58 atoms, 72 k-points): from 32 s (1 step) to 2.7 min (11 steps) on 16 vCPUs, summing to 16 min.", "r²SCAN+rVV10 single point with band energies, 3 runs (58 atoms, 18 k-points, bands at 50 k-points): 18 to 25 s each on 16 vCPUs (Intel Xeon), summing to 64 s.", "Together these used 4.5 vCPU-hours."]}}